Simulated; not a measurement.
{"formula": "TlAg2VS4", "space_group": "I-42m", "property": "electric field gradients and quadrupole couplings", "method": {"name": "r²SCAN", "program": "dft", "known_error": "In our tests on 74 crystals, 83 quadrupole couplings of various elements lay typically 10% from the measured ones, and within 25% four times in five, though small ones can be far off."}, "notes": ["The gradients are for atoms at rest. Vzz is the tensor's principal value of largest size. A coupling is the size of eQVzz/h, for the isotope's tabulated quadrupole moment Q (Stone, IAEA, INDC(NDS)-0833, 2021).", "Spin–orbit coupling is left out, which can move the gradients at and beside Tl. In our tests it moved some heavy elements' by next to nothing, and Bi's in Bi₂Se₃ by over half.", "We haven't compared a gradient at Tl with measurement, so the known error doesn't cover it.", "The remaining notes are on the crystal's structure and ground state.", "r²SCAN puts Cu's and Ag's filled d levels too high, so such a compound's gap is typically 0.6 to 1.1 eV too narrow, and can close."], "values": {"sites": {"Tl": {"Vzz_1e21_V_per_m2": 8.3, "asymmetry": 0.0}, "Ag": {"Vzz_1e21_V_per_m2": 8.22, "asymmetry": 0.0}, "V": {"Vzz_1e21_V_per_m2": -0.38, "asymmetry": 0.0, "Vzz_axis": "along c", "isotope": "51V", "quadrupole_coupling_size_MHz": 0.476, "highest_NQR_line_MHz": 0.102}, "S": {"Vzz_1e21_V_per_m2": 3.55, "asymmetry": 0.41, "isotope": "33S", "quadrupole_coupling_size_MHz": 5.96, "highest_NQR_line_MHz": 3.06}}}, "structure": {"cell": {"a": 6.588, "c": 8.651}, "sites": [["Tl", "2a", 0, 0, 0], ["Ag", "4d", 0, 0.5, 0.25], ["V", "2b", 0, 0, 0.5], ["S", "8i", 0.1895, 0.1895, 0.3556]], "relaxed_in": "r²SCAN", "starting_structure": "a calculated one from the Alexandria database"}, "ground_state": {"method": "r²SCAN", "program": "dft", "energy_above_hull_meV_per_atom": 27, "magnetic_order": "none"}, "notes_on_the_results": {"notes": ["By Löwdin's projections, V's d orbitals hold 3.70 electrons, and dxy + dx²−y² − (dxz + dyz)/2 − dz² is +0.02, with z along the axis of Vzz. These counts move charge from anions to cations, so they compare only between sites with like neighbours, and to about 0.03 electron. A positive imbalance makes Vzz more positive, but uneven p orbitals, which aren't counted, often outweigh it."]}, "run_times": {"this_property": ["r²SCAN single point with electric field gradients (8 atoms, 192 k-points): 22 s on 4 vCPUs (Intel Xeon).", "r²SCAN single point (8 atoms, 192 k-points): 26 s on 4 vCPUs (Intel Xeon).", "Together these used 3.2 vCPU-minutes."]}}